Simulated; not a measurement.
{"formula": "Ba5(BO3)3F", "space_group": "Pnma", "property": "an insulator's quasiparticle gap, with spin–orbit coupling", "method": {"name": "G₀W₀ with spin–orbit coupling, starting from the crystal as relaxed in r²SCAN", "program": "dft", "run_in": "G₀W₀ with spin–orbit coupling", "as_run": ["G₀W₀ from r²SCAN, by the DFT code, on the structure that r²SCAN relaxed in the DFT code, with the screening's full dependence on frequency and without phonons. Each band edge is then moved as spin–orbit coupling moves it in r²SCAN."], "by_quantity": ["band gap, least direct gap: G₀W₀ from r²SCAN, plus r²SCAN's shift by spin–orbit coupling"], "in_general": "One step of many-body perturbation theory corrects the band edges, usually r²SCAN's. With elements beyond Ni, each then moves as spin–orbit coupling moves it in r²SCAN. Excitons and phonons are left out. On 23 heavy-atom crystals it missed measured gaps by 0.2 eV on average and 0.9 at worst, mostly too wide. Beyond those, CsF's was 0.8 too narrow. Copper's filled d levels make gaps about 1 eV too narrow, probably partly because our basis is incomplete. The DFT code calculates the quasiparticle levels, and r²SCAN's with and without the coupling. Our own scripts extrapolate the first in plane waves and k-points, interpolate them onto the crystal's denser bands, and add the coupling's effect.", "caveats": ["No parameter was fitted to measurement, but r²SCAN is G₀W₀'s usual start here because it came nearest to measured gaps in tests, which may have included this crystal."]}, "notes": ["G₀W₀ from r²SCAN, by the DFT code, on the structure that r²SCAN relaxed in the DFT code, with the screening's full dependence on frequency and without phonons. Each band edge is then moved as spin–orbit coupling moves it in r²SCAN."], "structure": {"cell": {"a": 7.634, "b": 14.835, "c": 10.304}, "sites": [["Ba", "4c", 0.2125, 0.25, 0.021], ["Ba", "8d", 0.0258, 0.6103, 0.2525], ["Ba", "8d", 0.2463, 0.1194, 0.3739], ["B", "4c", 0.2212, 0.25, 0.6145], ["B", "8d", 0.1986, 0.0403, 0.0602], ["O", "4c", 0.067, 0.25, 0.5452], ["O", "4c", 0.2194, 0.25, 0.7493], ["O", "4c", 0.3801, 0.25, 0.5507], ["O", "8d", 0.0919, 0.0892, 0.1429], ["O", "8d", 0.2211, 0.0374, 0.6048], ["O", "8d", 0.2252, 0.0681, 0.9332], ["F", "4c", 0.3958, 0.25, 0.2356]], "relaxed_in": "r²SCAN", "starting_structure": "a measured one from the Crystallography Open Database"}, "values": {"band_gap_by_G₀W₀_plus_r²SCAN's_shift_by_spin–orbit_coupling_in_eV": 6.62, "least_direct_gap_by_G₀W₀_plus_r²SCAN's_shift_by_spin–orbit_coupling_in_eV": 6.62, "excess_of_the_least_direct_gap_over_the_band_gap_by_G₀W₀_plus_r²SCAN's_shift_by_spin–orbit_coupling_in_eV": 0}, "notes_on_the_results": {"notes": ["Band gap in G₀W₀, with spin–orbit coupling: 6.62 eV, direct, at Γ. Other k-points, in another valley or along a flat band, lie so near an edge in energy that whether the gap is direct is too close to tell. Taken at face value, the valence band is 0.04 eV lower at the zone-boundary point k = (0.5, 0, 0) than at Γ. Here k is in the reciprocal axes of the conventional cell. Without the coupling the band gap is 6.62 eV. The steps and the error that follow are of that gap.", "In r²SCAN, G₀W₀'s two edge states lie 4.63 eV apart. With bare exact exchange in place of r²SCAN's exchange and correlation they would lie 13.8 eV apart, so screening takes back 7.1 eV. The quasiparticles' weights Z are 0.78 at the top and 0.86 at the bottom.", "Convergence: 4 k-points, with the screening and the empty bands cut off at 100 eV, give an unconverged 5.98 eV. Extrapolating the mesh, from 2 and 4 points, changes that by −0.01 eV. Extrapolating the basis, by runs with harder PAW files and cutoffs of up to 260 eV on a coarser mesh, and by a remainder that is fitted to higher cutoffs in small cells, changes it by +0.65 eV. The numerical error is about ±0.11 eV, mostly from the basis."], "on_the_method": {"caveats": ["The numerical error is about ±0.11 eV, mostly from the basis."], "uncertainty_of_the_calculation": {"band gap": "0.11 eV"}}}, "run_times": {"this_calculation": ["G₀W₀@r²SCAN quasiparticle energies with their ground state, 3 runs (72 atoms): from 35 s (1 k-point, 2,890 bands, 100 eV screening cutoff) to 79 s (1 k-point, 3,091 bands, 105 eV screening cutoff) on 16 vCPUs (AMD EPYC), summing to 3.0 min.", "G₀W₀@r²SCAN quasiparticle energies with their ground state, 3 runs (72 atoms): from 2.5 min (4 k-points, 2,890 bands, 100 eV screening cutoff) to 11 min (1 k-point, 11,349 bands, 260 eV screening cutoff) on 60 vCPUs, summing to 17 min.", "r²SCAN+SOC single point with band energies (72 atoms, 12 k-points, with a search for the band edges over many further k-points): 2.0 min on 16 vCPUs (AMD EPYC).", "Together these used 19 vCPU-hours."]}}